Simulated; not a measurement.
{"formula": "Ba2LaTaO6", "space_group": "R-3", "property": "refractive index and optical absorption", "method": {"name": "r²SCAN by independent particles, moved to HSE06's gap, without excitons, local fields, phonons or spin–orbit coupling", "program": "dft", "known_error": "In our tests on 54 crystals with direct gaps over 1.2 eV, it missed the refractive index measured below the gap by 3% on average, while Abbe numbers were about a quarter too high, and absorption near the edge was often only half the measured."}, "notes": ["r²SCAN misplaces the f levels of La, so the transitions from or to them are unreliable.", "The onsets share the error of HSE06's gap. In our tests on 35 oxides of early transition metals to which it gave over 4 eV, HSE06's gap was always wider than the measured one, mostly an edge of absorption, by 1.0 eV on average.", "Coordinates of k are in the reciprocal axes of the conventional cell.", "The remaining notes are on the crystal's structure and ground state.", "In a wide-gap oxide of Ti, V, Nb, Ta, Mo or W, the gap in r²SCAN is typically 0 to 15% below the measured edge of absorption, by our tests."], "structure": {"cell": {"a": 6.156, "c": 14.806}, "sites": [["Ba", "6c", 0, 0, 0.2525], ["La", "3a", 0, 0, 0], ["Ta", "3b", 0, 0, 0.5], ["O", "18f", 0.034, 0.4571, 0.2444]], "relaxed_in": "r²SCAN", "starting_structure": "a calculated one from the Materials Project"}, "values": {"refractive_index_at_long_wavelengths": 2.02, "electronic_permittivity": 4.06, "refractive_index_at_589_nm": 2.06, "refractive_index_at_589_nm_by_polarisation": {"across c": 2.06, "along c": 2.04}, "birefringence_at_long_wavelengths": 0.023, "birefringence_at_589_nm": 0.025, "abbe_number": 36, "onset_of_direct_absorption_at_1_per_μm_eV": 5.43, "onset_above_band_gap_eV": 0.27, "onset_of_direct_absorption_at_10_per_μm_eV": 5.99, "direct_absorption_at_589_nm_per_μm": 0, "efficiency_of_an_ideal_solar_cell_0.5_μm_thick_by_direct_absorption_percent": 0.0}, "ground_state": {"method": "r²SCAN", "program": "dft", "energy_above_hull_meV_per_atom": 0, "magnetic_order": "none"}, "notes_on_the_results": {"notes": ["Every transition is moved up by 0.98 eV, which makes the least direct gap 5.28 eV, as in HSE06. The band gap in HSE06 is 5.16 eV, and without phonons nothing is absorbed between the two.", "The transition across r²SCAN's least direct gap, at the zone-boundary point k = (0, 0.5, 1), is forbidden or nearly so: its Kane energy 2|p|²/m is under 0.01 eV. The first transition at that point whose mean Kane energy is 1 eV or more lies 0.87 eV higher.", "The polarisations' onsets lie close together: their spread, from where one reaches 1 per μm to where all do, is 0.01 eV.", "Up to 12 eV, the mean ε₂, smoothed, has peaks of 6.6 at 6.8 eV, 6.1 at 7.5 eV and 4.7 at 11.1 eV."]}, "run_times": {"this_property": ["HSE06 single point with band energies (10 atoms, 3×3×3 k-mesh, bands at 2 k-points): 12 s on 16 vCPUs (Intel Xeon).", "r²SCAN single point with independent-particle optics, 2 runs (10 atoms, 5×5×5 k-mesh): 12 s (1 k-point for the optics, 46 empty bands) and 5.0 min (61 empty bands) on 4 vCPUs (Intel Xeon).", "Together these used 24 vCPU-minutes."]}}